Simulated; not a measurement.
{"formula": "Hf2ZrAu4Sn4", "space_group": "I-42m", "property": "electric field gradients and quadrupole couplings", "method": {"name": "r²SCAN", "program": "dft", "known_error": "These runs use's own PAW data, which differ from the ground state's."}, "notes": ["The gradients are for atoms at rest. Vzz is the tensor's principal value of largest size. A coupling is the size of eQVzz/h, for the isotope's tabulated quadrupole moment Q (Stone, IAEA, INDC(NDS)-0833, 2021). A site's number counts its element's sites in the structure's order.", "Spin–orbit coupling is left out, which can move the gradients at and beside Hf, Au and Sn. In our tests it moved some heavy elements' by next to nothing, and Bi's in Bi₂Se₃ by over half.", "The remaining notes are on the crystal's structure and ground state.", "In an intermetallic compound, boride, carbide or silicide of a transition metal, the gap in r²SCAN can be too wide as well as too narrow."], "values": {"sites": {"Hf": {"Vzz_1e21_V_per_m2": -0.88, "asymmetry": 0.0, "isotope": "177Hf", "quadrupole_coupling_size_MHz": 71.9, "highest_NQR_line_MHz": 15.4}, "Zr": {"Vzz_1e21_V_per_m2": -0.47, "asymmetry": 0.0, "isotope": "91Zr", "quadrupole_coupling_size_MHz": 2.02, "highest_NQR_line_MHz": 0.605}, "Au": {"Vzz_1e21_V_per_m2": 5.28, "asymmetry": 0.25, "Vzz_axis": "towards a neighbouring Sn", "isotope": "197Au", "quadrupole_coupling_size_MHz": 69.8, "highest_NQR_line_MHz": 35.2}, "Sn1": {"Vzz_1e21_V_per_m2": 12.2, "asymmetry": 0.15}, "Sn2": {"Vzz_1e21_V_per_m2": -11.2, "asymmetry": 0.42}}}, "structure": {"cell": {"a": 6.439, "c": 12.78}, "sites": [["Hf", "4d", 0, 0.5, 0.25], ["Zr", "2a", 0, 0, 0], ["Au", "8i", 0.2393, 0.2393, 0.129], ["Sn", "4c", 0, 0.5, 0], ["Sn", "4e", 0, 0, 0.2655]], "relaxed_in": "r²SCAN", "starting_structure": "a calculated one from the Open Quantum Materials Database"}, "ground_state": {"method": "r²SCAN", "program": "dft", "energy_above_hull_meV_per_atom": 2, "magnetic_order": "none"}, "notes_on_the_results": {"notes": ["By Löwdin's projections in the DFT code, Au's d orbitals hold 9.47 electrons, and dxy + dx²−y² − (dxz + dyz)/2 − dz² is −0.10, with z along the axis of Vzz. These counts move charge from anions to cations, so they compare only between sites with like neighbours, and to about 0.03 electron. A positive imbalance makes Vzz more positive, but uneven p orbitals, which aren't counted, often outweigh it.", "The gradient at Au is less sure than the known error says. Those of linear gold(I) were 11 to 38% too small, and those of square-planar gold(III) up to 1.9 mm/s off, most of all where the measured one is near zero."]}, "run_times": {"this_property": ["r²SCAN single point with electric field gradients (11 atoms, 147 k-points): 31 s on 4 vCPUs (Intel Xeon).", "r²SCAN single point (11 atoms, 147 k-points): 25 s on 4 vCPUs (AMD EPYC).", "Together these used 3.7 vCPU-minutes."]}}